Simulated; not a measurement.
{"material": "W on AlN(10-10)", "family": "contacts to nitride semiconductors", "design": {"semiconductor": "AlN", "face": "(10-10)", "contact": "W"}, "name": "W on AlN(10-10)", "semiconductor": "AlN", "semiconductor_face": "(10-10)", "contact": "W", "contact_structure": "bcc", "contact_space_group": "Im-3m", "spin": "none, so any magnetic order is left out", "terminating_element": null, "segregated_element": null, "method": "Periodic cells of alternating semiconductor and contact, each with two interfaces and its own orientation of the contact, which takes the strain. The learned potential PET-MAD chose each cell's endings and arrangement. Our DFT code then relaxed all but the semiconductor's middle in r²SCAN (PAW, 480 eV). A barrier joins r²SCAN's Fermi level to the bulk's HSE06 band edges through the electrostatic potential in that middle, with spin–orbit coupling in the valence edge. It and the interface energy are means of the cell's two interfaces. The interface energy is against the bulk semiconductor and the strained contact, whose strain energy is the learned potential's, at the chemical potentials given, which are in the middle of any range that is left free, and against the pure element for any added atoms. That with no reservoir has each cell at the potentials that favour it least, of those that the two crystals allow. A relaxation has settled once its forces are under 0.12 eV/Å and the next step promises under 0.03 eV, or once they are under 0.35 eV/Å and two steps have gained under 0.03 eV.", "check_against_measurements": {"summary": "This method failed its comparison with measurements on such contacts. Against published electron barriers of 13 contacts on GaN and AlN, it was 1.16 eV off (root mean square), though studies of n-type and p-type layers differ by more than that among themselves. Within one study, the difference between two contacts was 1.00 eV off, which is worse than the 0.42 eV of predicting none. AlGaN₂, BN, most compounds and interface energies are unchecked. That comparison came before the search was made to favour stoichiometric faces, and a rerun of most of its cases was still worse than predicting none. The calculated gaps of GaN and AlN are 3.15 and 5.61 eV, against a measured 3.43 (Liu et al., MRS Proceedings) and 6.02 (Physical Review B 82, 075208, 2010). So these values are this method's, and aren't known to be a real contact's.", "properties": {}}, "notes": ["with one cell, the barrier is that of the arrangement found, and another search could give a different one", "every interface is clean and at 0 K; the search lets the outer 3 to 4 Å of each crystal mix, which for a reactive metal can take up most or all of the contact, as that may be only 11 Å thick", "the search is short and can miss the lowest arrangement, and the barriers have no image lowering or band bending", "the k-mesh is shifted to leave out the zone's centre, so states at a band's very edge aren't sampled; a negative barrier means that the Fermi level lies in the band, and its size is rough", "VASP supplied the band edges' small steps from the k-mesh to the true extrema, and the spin–orbit shift", "in choosing the cells, any more or less N than a stoichiometric face has was priced at whichever end of the semiconductor's range of chemical potentials favours it least"], "electron_barrier_eV": 2.5, "hole_barrier_eV": 3.11, "hse06_band_gap_eV": 5.61, "interface_energy_J_per_m2": 3.19, "interface_energy_with_no_reservoir_J_per_m2": 3.19, "values_are": "means over the cells", "cells_without_a_result": 0, "barrier_standard_error_eV": 0.27, "barrier_standard_error_is": "from the 0.27 eV by which such a contact's cells usually scatter", "chemical_potentials_against_the_elements_eV": {"Al": -1.63, "N": -1.63, "W": 0.0}, "cells": [{"contact_face": "(310)", "contact_strains_percent": [-0.7, -2.0], "area_angstrom2": 61.8, "formula": "Al72N72W48", "electron_barrier_eV": 2.5, "hole_barrier_eV": 3.11, "interface_energy_J_per_m2": 3.19, "rough_electron_barriers_at_the_semiconductors_upper_and_lower_faces_from_the_field_in_its_middle_eV": [2.57, 2.42], "k_mesh": [4, 4, 1], "largest_force_eV_per_angstrom": 0.063, "relaxation_settled": true, "thickest_mixed_layer_angstrom": 0.0, "contact_atoms": 48, "contact_atoms_over_3.6_angstrom_from_the_semiconductors": 32, "structure_from_the_learned_potential": {"lattice_angstrom": [[6.212, 0.0, 0.0], [0.0, 9.947, 0.0], [-1.617, -0.031, 37.295]], "species": ["W", "W", "W", "W", "W", "W", "W", "W", "W", "W", "W", "W", "W", "W", "W", "W", "Al", "Al", "Al", "Al", "N", "N", "N", "N", "N", "N", "N", "N", "Al", "Al", "Al", "Al", "Al", "Al", "Al", "Al", "N", "N", "N", "N", "N", "N", "N", "N", "Al", "Al", "Al", "Al", "Al", "N", "Al", "N", "Al", "N", "Al", "N", "Al", "N", "Al", "N", "Al", "N", "Al", "N", "Al", "N", "Al", "N", "Al", "N", "Al", "N", "Al", "N", "Al", "N", "Al", "N", "Al", "N", "Al", "N", "Al", "N", "Al", "N", "Al", "N", "Al", "N", "Al", "N", "Al", "N", "Al", "N", "Al", "N", "Al", "N", "Al", "N", "Al", "N", "Al", "N", "Al", "N", "Al", "N", "Al", "N", "Al", "N", "Al", "N", "Al", "N", "Al", "N", "Al", "N", "Al", "N", "Al", "N", "Al", "N", "Al", "Al", "Al", "Al", "N", "N", "N", "N", "N", "N", "N", "N", "Al", "Al", "Al", "Al", "Al", "Al", "Al", "Al", "N", "N", "N", "N", "N", "N", "N", "N", "Al", "Al", "Al", "Al", "W", "W", "W", "W", "W", "W", "W", "W", "W", "W", "W", "W", "W", "W", "W", "W", "W", "W", "W", "W", "W", "W", "W", "W", "W", "W", "W", "W", "W", "W", "W", "W"], "cartesian_positions_angstrom": [[2.343, 9.116, -16.155], [5.449, 9.116, -16.155], [0.738, 4.143, -16.155], [3.844, 4.143, -16.155], [2.297, 2.136, -15.138], [5.403, 2.136, -15.138], [0.781, 7.11, -15.134], [3.887, 7.11, -15.134], [3.903, 0.115, -14.098], [0.797, 0.115, -14.098], [2.278, 5.083, -14.094], [5.383, 5.083, -14.094], [0.565, 3.12, -13.155], [3.671, 3.12, -13.155], [5.621, 8.093, -13.155], [2.515, 8.094, -13.155], [0.043, 10.005, -11.286], [3.149, 0.058, -11.286], [3.061, 5.03, -11.282], [6.167, 5.03, -11.282], [3.0, 8.055, -11.188], [6.106, 8.055, -11.188], [3.209, 3.083, -11.183], [0.104, 3.083, -11.183], [4.705, 0.6, -10.341], [1.599, 0.6, -10.341], [4.611, 5.575, -10.34], [1.505, 5.575, -10.34], [4.749, 2.484, -10.281], [1.643, 2.484, -10.281], [4.567, 7.459, -10.282], [1.461, 7.459, -10.282], [4.669, 9.952, -8.516], [1.563, 9.952, -8.516], [4.647, 4.979, -8.515], [1.541, 4.979, -8.515], [4.686, 3.082, -8.522], [1.58, 3.082, -8.522], [1.523, 8.056, -8.523], [4.629, 8.056, -8.523], [3.116, 0.597, -7.636], [6.199, 5.571, -7.635], [0.01, 0.597, -7.636], [3.093, 5.571, -7.635], [3.128, 2.494, -7.608], [0.022, 2.494, -7.608], [6.188, 7.467, -7.608], [3.082, 7.467, -7.609], [3.107, 0.013, -5.822], [3.102, 8.062, -5.835], [3.105, 4.987, -5.821], [3.11, 3.088, -5.834], [6.213, 0.013, -5.822], [6.208, 8.062, -5.835], [6.211, 4.987, -5.822], [6.215, 3.088, -5.834], [1.553, 7.475, -4.931], [1.553, 5.576, -4.931], [1.553, 2.501, -4.931], [1.553, 0.602, -4.931], [4.659, 7.475, -4.931], [4.659, 5.576, -4.931], [4.659, 2.501, -4.931], [4.659, 0.602, -4.931], [4.659, 0.014, -3.138], [4.659, 8.062, -3.138], [4.659, 4.988, -3.138], [4.659, 3.089, -3.138], [1.553, 0.014, -3.138], [1.553, 8.062, -3.138], [1.553, 4.988, -3.138], [1.553, 3.089, -3.138], [3.106, 7.475, -2.242], [3.106, 5.576, -2.242], [3.106, 2.501, -2.242], [3.106, 0.602, -2.242], [6.212, 7.475, -2.242], [6.212, 5.576, -2.242], [6.212, 2.501, -2.242], [6.212, 0.602, -2.242], [6.212, 0.014, -0.448], [6.212, 8.062, -0.448], [6.212, 4.988, -0.448], [6.212, 3.089, -0.448], [3.106, 0.014, -0.448], [3.106, 8.062, -0.448], [3.106, 4.988, -0.448], [3.106, 3.089, -0.448], [4.659, 7.475, 0.448], [4.659, 5.576, 0.448], [4.659, 2.501, 0.448], [4.659, 0.602, 0.448], [1.553, 7.475, 0.448], [1.553, 5.576, 0.448], [1.553, 2.501, 0.448], [1.553, 0.602, 0.448], [1.553, 0.014, 2.242], [1.553, 8.062, 2.242], [1.553, 4.988, 2.242], [1.553, 3.089, 2.242], [4.659, 0.014, 2.242], [4.659, 8.062, 2.242], [4.659, 4.988, 2.242], [4.659, 3.089, 2.242], [6.212, 7.475, 3.138], [6.212, 5.576, 3.138], [6.212, 2.501, 3.138], [6.212, 0.602, 3.138], [3.106, 7.475, 3.138], [3.106, 5.576, 3.138], [3.106, 2.501, 3.138], [3.106, 0.602, 3.138], [3.106, 0.014, 4.931], [3.106, 8.062, 4.931], [3.106, 4.988, 4.931], [3.106, 3.089, 4.931], [6.212, 0.014, 4.931], [6.212, 8.062, 4.931], [6.212, 4.988, 4.931], [6.212, 3.089, 4.931], [1.553, 7.475, 5.823], [1.55, 5.576, 5.834], [1.553, 2.501, 5.824], [1.555, 0.603, 5.834], [4.659, 7.475, 5.823], [4.656, 5.576, 5.834], [4.659, 2.501, 5.824], [4.661, 0.602, 5.834], [4.647, 4.983, 7.607], [1.541, 4.982, 7.607], [4.673, 9.957, 7.609], [1.567, 9.957, 7.609], [1.555, 8.06, 7.633], [4.661, 8.061, 7.633], [1.555, 3.087, 7.635], [4.661, 3.087, 7.635], [3.09, 5.574, 8.52], [0.017, 0.599, 8.522], [6.196, 5.574, 8.52], [3.123, 0.599, 8.522], [0.002, 7.472, 8.519], [3.108, 7.472, 8.519], [0.003, 2.498, 8.522], [3.109, 2.498, 8.522], [3.053, 4.985, 10.277], [6.159, 4.985, 10.277], [0.055, 9.954, 10.28], [3.161, 9.954, 10.28], [0.009, 8.06, 10.34], [3.115, 8.06, 10.34], [3.106, 3.092, 10.344], [6.212, 3.092, 10.344], [1.61, 0.63, 11.191], [4.716, 0.63, 11.191], [4.605, 5.606, 11.207], [1.499, 5.606, 11.207], [1.556, 7.539, 11.321], [4.662, 7.539, 11.321], [4.664, 2.57, 11.323], [1.558, 2.57, 11.323], [4.024, 5.126, 13.091], [0.918, 5.126, 13.091], [2.064, 0.161, 13.1], [5.17, 0.161, 13.1], [3.771, 8.126, 14.019], [0.665, 8.126, 14.019], [5.39, 3.142, 14.038], [2.284, 3.142, 14.038], [5.376, 6.081, 15.058], [2.27, 6.081, 15.058], [0.687, 1.109, 15.073], [3.793, 1.109, 15.073], [3.832, 4.078, 16.097], [0.726, 4.078, 16.097], [5.337, 9.049, 16.095], [2.231, 9.049, 16.095], [3.805, 7.074, 17.095], [0.699, 7.074, 17.095], [5.362, 2.1, 17.101], [2.256, 2.1, 17.101], [5.362, 5.088, 18.104], [2.256, 5.088, 18.104], [0.698, 0.112, 18.105], [3.804, 0.112, 18.105], [0.698, 3.102, 19.127], [3.804, 3.102, 19.127], [2.256, 8.074, 19.126], [5.362, 8.074, 19.126], [2.254, 1.115, 20.134], [5.36, 1.115, 20.134], [3.804, 6.089, 20.134], [0.699, 6.089, 20.134]]}, "structure_relaxed_in_r2scan": {"lattice_angstrom": [[6.212, 0.0, 0.0], [0.0, 9.947, 0.0], [-1.615, -0.042, 37.284]], "species": ["W", "W", "W", "W", "W", "W", "W", "W", "W", "W", "W", "W", "W", "W", "W", "W", "Al", "Al", "Al", "Al", "N", "N", "N", "N", "N", "N", "N", "N", "Al", "Al", "Al", "Al", "Al", "Al", "Al", "Al", "N", "N", "N", "N", "N", "N", "N", "N", "Al", "Al", "Al", "Al", "Al", "N", "Al", "N", "Al", "N", "Al", "N", "Al", "N", "Al", "N", "Al", "N", "Al", "N", "Al", "N", "Al", "N", "Al", "N", "Al", "N", "Al", "N", "Al", "N", "Al", "N", "Al", "N", "Al", "N", "Al", "N", "Al", "N", "Al", "N", "Al", "N", "Al", "N", "Al", "N", "Al", "N", "Al", "N", "Al", "N", "Al", "N", "Al", "N", "Al", "N", "Al", "N", "Al", "N", "Al", "N", "Al", "N", "Al", "N", "Al", "N", "Al", "N", "Al", "N", "Al", "N", "Al", "N", "Al", "N", "Al", "Al", "Al", "Al", "N", "N", "N", "N", "N", "N", "N", "N", "Al", "Al", "Al", "Al", "Al", "Al", "Al", "Al", "N", "N", "N", "N", "N", "N", "N", "N", "Al", "Al", "Al", "Al", "W", "W", "W", "W", "W", "W", "W", "W", "W", "W", "W", "W", "W", "W", "W", "W", "W", "W", "W", "W", "W", "W", "W", "W", "W", "W", "W", "W", "W", "W", "W", "W"], "cartesian_positions_angstrom": [[2.346, 9.137, -16.149], [5.452, 9.137, -16.149], [0.755, 4.164, -16.149], [3.86, 4.164, -16.149], [2.297, 2.151, -15.116], [5.403, 2.151, -15.116], [0.802, 7.124, -15.117], [3.908, 7.124, -15.117], [3.911, 0.143, -14.078], [0.805, 0.143, -14.078], [2.293, 5.117, -14.078], [5.399, 5.117, -14.078], [0.575, 3.138, -13.146], [3.681, 3.138, -13.146], [5.631, 8.11, -13.146], [2.525, 8.11, -13.146], [0.107, 10.036, -11.313], [3.212, 0.089, -11.313], [2.997, 5.063, -11.312], [6.103, 5.063, -11.312], [2.986, 8.055, -11.182], [6.092, 8.055, -11.182], [3.222, 3.082, -11.182], [0.117, 3.083, -11.182], [4.758, 0.612, -10.326], [1.652, 0.612, -10.326], [4.557, 5.585, -10.325], [1.452, 5.585, -10.325], [4.766, 2.487, -10.291], [1.66, 2.487, -10.291], [4.549, 7.46, -10.291], [1.443, 7.46, -10.291], [4.686, 9.96, -8.534], [1.58, 9.96, -8.534], [4.63, 4.986, -8.534], [1.524, 4.986, -8.534], [4.689, 3.09, -8.517], [1.584, 3.09, -8.517], [1.521, 8.063, -8.517], [4.627, 8.063, -8.517], [3.131, 0.601, -7.63], [6.186, 5.575, -7.63], [0.025, 0.601, -7.63], [3.08, 5.575, -7.63], [3.132, 2.499, -7.618], [0.026, 2.499, -7.618], [6.184, 7.472, -7.617], [3.078, 7.472, -7.617], [3.109, 0.015, -5.831], [3.102, 8.063, -5.83], [3.103, 4.988, -5.831], [3.11, 3.089, -5.83], [6.215, 0.015, -5.831], [6.208, 8.063, -5.83], [6.208, 4.988, -5.831], [6.216, 3.089, -5.83], [1.553, 7.475, -4.931], [1.553, 5.576, -4.931], [1.553, 2.501, -4.931], [1.553, 0.602, -4.931], [4.659, 7.475, -4.931], [4.659, 5.576, -4.931], [4.659, 2.501, -4.931], [4.659, 0.602, -4.931], [4.659, 0.014, -3.138], [4.659, 8.062, -3.138], [4.659, 4.988, -3.138], [4.659, 3.089, -3.138], [1.553, 0.014, -3.138], [1.553, 8.062, -3.138], [1.553, 4.988, -3.138], [1.553, 3.089, -3.138], [3.106, 7.475, -2.242], [3.106, 5.576, -2.242], [3.106, 2.501, -2.242], [3.106, 0.602, -2.242], [6.212, 7.475, -2.242], [6.212, 5.576, -2.242], [6.212, 2.501, -2.242], [6.212, 0.602, -2.242], [6.212, 0.014, -0.448], [6.212, 8.062, -0.448], [6.212, 4.988, -0.448], [6.212, 3.089, -0.448], [3.106, 0.014, -0.448], [3.106, 8.062, -0.448], [3.106, 4.988, -0.448], [3.106, 3.089, -0.448], [4.659, 7.475, 0.448], [4.659, 5.576, 0.448], [4.659, 2.501, 0.448], [4.659, 0.602, 0.448], [1.553, 7.475, 0.448], [1.553, 5.576, 0.448], [1.553, 2.501, 0.448], [1.553, 0.602, 0.448], [1.553, 0.014, 2.242], [1.553, 8.062, 2.242], [1.553, 4.988, 2.242], [1.553, 3.089, 2.242], [4.659, 0.014, 2.242], [4.659, 8.062, 2.242], [4.659, 4.988, 2.242], [4.659, 3.089, 2.242], [6.212, 7.475, 3.138], [6.212, 5.576, 3.138], [6.212, 2.501, 3.138], [6.212, 0.602, 3.138], [3.106, 7.475, 3.138], [3.106, 5.576, 3.138], [3.106, 2.501, 3.138], [3.106, 0.602, 3.138], [3.106, 0.014, 4.931], [3.106, 8.062, 4.931], [3.106, 4.988, 4.931], [3.106, 3.089, 4.931], [6.212, 0.014, 4.931], [6.212, 8.062, 4.931], [6.212, 4.988, 4.931], [6.212, 3.089, 4.931], [1.551, 7.476, 5.833], [1.55, 5.576, 5.829], [1.555, 2.502, 5.833], [1.556, 0.603, 5.829], [4.657, 7.476, 5.833], [4.656, 5.576, 5.829], [4.661, 2.502, 5.833], [4.662, 0.603, 5.829], [4.641, 4.985, 7.616], [1.535, 4.985, 7.616], [4.674, 9.96, 7.618], [1.568, 9.96, 7.618], [1.538, 8.063, 7.629], [4.644, 8.063, 7.629], [1.565, 3.089, 7.629], [4.671, 3.089, 7.629], [3.082, 5.579, 8.513], [0.021, 0.604, 8.516], [6.188, 5.579, 8.513], [3.127, 0.604, 8.516], [-0.019, 7.478, 8.537], [3.087, 7.478, 8.537], [0.016, 2.503, 8.538], [3.122, 2.503, 8.538], [3.032, 4.99, 10.286], [6.138, 4.99, 10.286], [0.065, 9.961, 10.293], [3.171, 9.961, 10.293], [-0.049, 8.076, 10.327], [3.057, 8.076, 10.327], [3.15, 3.107, 10.327], [6.256, 3.107, 10.327], [1.628, 0.645, 11.183], [4.734, 0.645, 11.183], [4.575, 5.617, 11.189], [1.469, 5.617, 11.189], [1.495, 7.553, 11.334], [4.6, 7.553, 11.333], [4.714, 2.585, 11.332], [1.608, 2.585, 11.332], [4.042, 5.107, 13.087], [0.936, 5.107, 13.087], [2.07, 0.144, 13.098], [5.176, 0.144, 13.098], [3.78, 8.111, 14.017], [0.674, 8.111, 14.017], [5.41, 3.135, 14.028], [2.304, 3.135, 14.028], [5.398, 6.096, 15.054], [2.293, 6.096, 15.054], [0.687, 1.125, 15.063], [3.793, 1.125, 15.063], [3.841, 4.092, 16.1], [0.735, 4.092, 16.1], [5.351, 9.063, 16.096], [2.245, 9.063, 16.096], [3.822, 7.078, 17.1], [0.716, 7.078, 17.1], [5.37, 2.105, 17.103], [2.264, 2.105, 17.103], [5.375, 5.097, 18.102], [2.269, 5.097, 18.102], [0.709, 0.122, 18.104], [3.815, 0.122, 18.104], [0.709, 3.116, 19.126], [3.815, 3.116, 19.126], [2.268, 8.089, 19.124], [5.374, 8.089, 19.124], [2.263, 1.134, 20.128], [5.369, 1.134, 20.128], [3.819, 6.108, 20.128], [0.713, 6.108, 20.128]]}}], "run_times": ["structure search with the learned potential PET-MAD, 4 runs (148 to 208 atoms): 530 to 903 s each on 16 vCPUs (AMD EPYC, Intel Xeon).", "r²SCAN relaxation in our DFT code (192 atoms): 286 s on 16 vCPUs (AMD EPYC).", "r²SCAN single point in our DFT code (192 atoms): 638 s on 16 vCPUs (AMD EPYC)."]}